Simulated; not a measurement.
{"formula": "NbON", "space_group": "P2_1/c", "property": "refractive index and optical absorption", "method": {"name": "r²SCAN by independent particles, moved to HSE06's gap, without excitons, local fields, phonons or spin–orbit coupling", "program": "dft", "known_error": "In our tests on 54 crystals with direct gaps over 1.2 eV, it missed the refractive index measured below the gap by 3% on average, while Abbe numbers were about a quarter too high, and absorption near the edge was often only half the measured."}, "notes": ["The onsets share the error of HSE06's gap. In our tests on 25 oxides of early transition metals to which it gave 2 to 4 eV, HSE06 missed the measured gap, mostly an edge of absorption, by 0.4 eV on average, and was usually too wide.", "The remaining notes are on the crystal's structure and ground state.", "The gap in r²SCAN is typically 20 to 30% too narrow, by our tests."], "values": {"refractive_index_at_long_wavelengths": 2.9, "electronic_permittivity": 8.43, "refractive_index_at_589_nm": 3.11, "refractive_index_at_589_nm_by_polarisation": {"nearly perpendicular to the bc plane": 2.99, "at 9° from c": 3.08, "along b": 3.26}, "birefringence_at_long_wavelengths": 0.212, "birefringence_at_589_nm": 0.274, "abbe_number": 11, "onset_of_direct_absorption_at_1_per_μm_eV": 3.03, "onset_above_band_gap_eV": 0.27, "onset_of_direct_absorption_at_10_per_μm_eV": 3.26, "direct_absorption_at_589_nm_per_μm": 0, "efficiency_of_an_ideal_solar_cell_0.5_μm_thick_by_direct_absorption_percent": 4.4}, "structure": {"cell": {"a": 4.982, "b": 5.04, "c": 5.196, "beta": 99.71}, "sites": [["Nb", "4e", 0.2074, 0.0482, 0.2804], ["O", "4e", 0.4393, 0.1781, 0.6504], ["N", "4e", 0.0549, 0.745, 0.5252]], "relaxed_in": "r²SCAN", "starting_structure": "a measured one from the Crystallography Open Database"}, "measured": ["The measured optical gap is 2.1 eV, at an unstated temperature, on a film, taken here to be of the form with space group P2_1/c (Kikuchi et al., Electrochemistry, 2015).", "A measured optical gap includes the effect of vibrations, which usually narrow it, by as much as 1 eV in the widest gaps. The exciton's binding lowers it too, and only some calculations include that. It can lie above a calculated one where the gap is indirect or forbidden, or where it is read from a Tauc plot, which depends on the kind of transition that is assumed."], "ground_state": {"method": "r²SCAN", "program": "dft", "energy_above_hull_meV_per_atom": 0, "magnetic_order": "none"}, "notes_on_the_results": {"notes": ["Every transition is moved up by 0.77 eV, which makes the least direct gap 2.88 eV, as in HSE06. The band gap in HSE06 is 2.76 eV, and without phonons nothing is absorbed between the two.", "The transition across r²SCAN's least direct gap, at Γ, is weak: its Kane energy 2|p|²/m is 0.36 eV, as a mean over polarisations. The first transition at that point whose mean Kane energy is 1 eV or more lies 0.34 eV higher.", "Some polarisation reaches 1 per μm at 2.91 eV, and at 3.18 eV all of them do, a spread of 0.27 eV.", "Up to 10 eV, the mean ε₂, smoothed, has peaks of 9.3 at 4.8 eV, 9.4 at 6.2 eV and 10 at 8.5 eV.", "Sunlight (AM1.5G) offers 3.4 mA/cm² above the band gap of 2.76 eV, of which a film 500 nm thick on a mirror, with no reflection at its front, absorbs 1.9. With only the radiative loss of a perfect absorber with that gap, a film's efficiency would be 4.4%."]}, "run_times": {"this_property": ["HSE06 single point with band energies (12 atoms, 80 k-points, bands at 5 k-points): 1.7 min on 16 vCPUs (AMD EPYC).", "r²SCAN single point with independent-particle optics, 2 runs (12 atoms, 126 k-points): 19 s (1 k-point for the optics, 37 empty bands) and 5.7 min (51 empty bands) on 4 vCPUs (AMD EPYC).", "Together these used 51 vCPU-minutes."]}}